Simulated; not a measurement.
{"formula": "Na2Tl3AgCl6", "space_group": "C2/m", "property": "orbital make-up of the electronic states", "method": {"name": "r²SCAN+rVV10, with Löwdin's projections of the states", "program": "our DFT code", "known_error": "In our tests on 61 crystals, our DFT code and VASP agreed within 0.05 eV on a centre and 1 point on a share nine times in ten, but another choice of orbitals often changes a share by 10 to 60% of itself, and typically moves a centre by 0.1 eV, or by 0.3 for an early metal's d and 0.7 for a metal's p."}, "notes": ["Our DFT code projects the states on free atoms' orbitals, made orthogonal by Löwdin's method, and our own script averages over energy, so counts and shares are approximate.", "A shell's centre is the mean energy of the middle 80% of its filled states, over all its element's atoms, and its marks are the means around their 10% and 90% points. Its count includes its share of the bonds, so a formally empty shell has one too.", "Energies are from the valence-band top, and states are counted down to −12 eV, or −17 for Tl 6s, Tl 6p and Cl 3p. A shell may have gaps between its marks, so its centre is a mean and needn't be a level. Weight in a distant band can pull a mark far out, and the centre too.", "The shares of the highest filled and the lowest empty state are means over any states that are degenerate with them. Those within 0.3 eV can differ, since a flatter band nearby can outweigh that state.", "The rest of the states lies in shells that aren't named, such as most elements' outer s, or in no orbital, as between the atoms. Most metals' empty p shells aren't projected on, so their neighbours' counts and shares take in part of that weight.", "These states are calculated without spin–orbit coupling, which would split Tl 6p.", "The remaining notes are on the crystal's structure and ground state.", "r²SCAN+rVV10 puts Cu's and Ag's filled d levels too high, so such a compound's gap is typically 1 to 2 eV too narrow, and can close.", "With spin–orbit coupling a gap in r²SCAN+rVV10 is usually too narrow, so it needn't be nearer the real one than the gap without."], "structure": {"cell": {"a": 7.071, "b": 12.243, "c": 7.595, "beta": 108.09}, "sites": [["Na", "4g", 0, 0.1667, 0], ["Tl", "2c", 0, 0, 0.5], ["Tl", "4h", 0, 0.3333, 0.5], ["Ag", "2b", 0, 0.5, 0], ["Cl", "4i", 0.238, 0, 0.2094], ["Cl", "8j", 0.2353, 0.3343, 0.2086]], "relaxed_in": "r²SCAN+rVV10", "starting_structure": "a calculated one from the Alexandria database"}, "values": {"filled_shells": {"Tl 6s": {"electrons_per_atom": 1.9, "centre_eV": -3.73, "lower_mark_eV": -5.3, "upper_mark_eV": -0.8}, "Tl 6p": {"electrons_per_atom": 0.8, "centre_eV": null, "lower_mark_eV": null, "upper_mark_eV": -1.8}, "Ag 4d": {"electrons_per_atom": 9.9, "centre_eV": -1.64, "lower_mark_eV": -3.1, "upper_mark_eV": -0.3}, "Cl 3p": {"electrons_per_atom": 5.6, "centre_eV": -2.42, "lower_mark_eV": -3.8, "upper_mark_eV": -1.0}}, "shares_within_0.3_eV_of_the_valence_band_top_percent": {"Cl 3p": 47, "Ag 4d": 40, "Tl 6s": 9, "Tl 6p": 2, "the rest": 1}, "shares_within_0.3_eV_of_the_conduction_band_bottom_percent": {"Tl 6p": 75, "Cl 3p": 14, "Tl 6s": 1, "the rest": 11}, "shares_of_the_highest_filled_state_percent": {"Cl 3p": 53, "Ag 4d": 36, "Tl 6s": 9, "Tl 6p": 1, "the rest": 1}, "shares_of_the_lowest_empty_state_percent": {"Tl 6p": 76, "Cl 3p": 13, "the rest": 10}}, "ground_state": {"method": "r²SCAN+rVV10", "program": "our DFT code", "energy_above_hull_meV_per_atom": 40, "magnetic_order": "none"}, "notes_on_the_results": {"notes": ["Part of Tl 6p lies far down, among the s bands, which pull its lower mark down to −14.6 eV, and can pull its centre too, which comes out at −5.13 eV, so neither is given as a value."]}, "run_times": {"this_property": ["Our DFT code, r²SCAN+rVV10 single point with density of states (12 atoms, 100 k-points, 800-point k-mesh for the density of states): 49 s on 16 vCPUs (Intel Xeon)."]}}